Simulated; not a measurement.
{"formula": "SnAs", "space_group": "Fm-3m", "property": "relaxed structure and formation energy", "method": {"name": "r²SCAN", "program": "dft", "known_error": "On compounds other than oxides and halides in our tests, it missed measured formation enthalpies by 0.06 eV per atom and volumes by 1.6% on average. Its competing phases and elements may have used any of our builds. Put on one zero, their energies agreed within 0.13 meV per atom in nine of ten, but about one magnetic run in fifty ended in another state."}, "notes": ["A learned potential took the relaxation's first steps, and DFT finished it. No distortion of lower symmetry was looked for, except any that an order of spins or orbitals brings, so the crystal may be unstable against one.", "The values with spin–orbit coupling rest on a further run, with no atom moved. All the others leave it out.", "The hull is built from a list of measured and predicted phases of these elements, in the same method. Most of those were relaxed by a learned potential and then loosely by DFT, which in a few left the potential's cell as it was.", "The states at the Fermi level are averaged over about 0.1 eV.", "A real form can lie above another if it is made at high pressure or temperature. DFT can also misrank two forms, as r²SCAN puts rutile above anatase, and hcp Co above bcc.", "r²SCAN puts grey tin, the reference for Sn, about 0.1 eV per atom too far below white tin, the metal (against the real difference in Mehl et al., arXiv:2010.07168). So a metal's formation energy can be about 0.1 eV too high for each Sn atom, as our fit to measured intermetallics also finds, with a wide scatter. That changes its energy above the hull only where elemental Sn is a competing phase."], "values": {"formation_energy_eV_per_atom": -0.048, "energy_above_hull_meV_per_atom": 29, "cohesive_energy_eV_per_atom": 3.11, "band_gap_eV": 0.0, "states_at_fermi_level_per_eV_per_atom": 0.31, "unenhanced_sommerfeld_coefficient_mJ_per_K2_per_mol_of_atoms": 0.72, "density_g_per_cm3": 6.77, "volume_Å3_per_atom": 23.76, "magnetic_order": "none", "formation_energy_with_spin_orbit_eV_per_atom": -0.042, "band_gap_with_spin_orbit_eV": 0.0, "states_at_fermi_level_with_spin_orbit_per_eV_per_atom": 0.31, "dimensions_of_bonding": 3, "is_polar": false, "nearest_neighbours_Å": {"Sn–As": 2.87}, "neighbours": {"Sn": "6 As at 2.87 Å [SnAs₆ octahedron]", "As": "6 Sn at 2.87 Å"}, "lowest_mixture_of_other_formulas": [{"formula": "Sn4As3", "space_group": "R-3m", "share_of_atoms": 0.5, "formation_energy_eV_per_atom": -0.052, "structure_is_from": "the Materials Project"}, {"formula": "Sn3As4", "space_group": "P-43m", "share_of_atoms": 0.5, "formation_energy_eV_per_atom": -0.065, "structure_is_from": "the Materials Project"}], "energy_above_that_mixture_meV_per_atom": 10}, "measured": ["The measured Debye temperature is 204 K, from the low-temperature heat capacity, on a single crystal (Srivastava et al., arXiv:2512.17282, 2025).", "Another published value of the Debye temperature is 235 K (quoted by Liu et al., arXiv:1808.08500, 2018).", "The measured electron–phonon coupling is 0.66, by McMillan's formula from the critical temperature, from the heat capacity, on a single crystal (Srivastava et al., arXiv:2512.17282, 2025).", "The measured superconducting critical temperature is about 3.6 K, from the resistivity, on a crystal (Bezotosnyi et al., arXiv:1910.07426, 2019).", "The measured Sommerfeld coefficient is 2.18 mJ/K² per mole of formula units (quoted by Liu et al., arXiv:1808.08500, 2018).", "Another published value of the Sommerfeld coefficient is 2.67 mJ/K² per mole of formula units, from 0.4 to 6 K, by thermal relaxation calorimetry, on a crystal (Bezotosnyi et al., arXiv:1910.07426, 2019).", "Measured: Sommerfeld coefficient 1.33 mJ/(K² mol of atoms) (from 0.4 to 6 K, by thermal relaxation calorimetry, on a crystal).", "Measured: Sommerfeld coefficient 1.09 mJ/(K² mol of atoms)."], "structure": {"cell": {"a": 5.75}, "sites": [["Sn", "4a", 0, 0, 0], ["As", "4b", 0.5, 0.5, 0.5]], "relaxed_in": "r²SCAN", "before_relaxation": {"source": "a calculated one from the Materials Project", "space_group": "Fm-3m", "cell": {"a": 5.754}, "sites": [["Sn", "4a", 0, 0, 0], ["As", "4b", 0.5, 0.5, 0.5]]}}, "notes_on_the_results": {"notes": ["Through its 6 As, Sn shares edges with 12 Sn, and corners with 6 Sn (Sn–As–Sn 180°).", "The formation energy is relative to grey Sn and black As (not its usual form).", "The crystal lies 29 meV per atom above another structure of this formula, one built by analogy with a form of GeAs, in space group C2/m. That structure has a formation energy of −0.077 eV per atom and 28.9 Å³ per atom, and is listed with 12 atoms in its primitive cell. On its own mesh of k-points, that structure's gap is 0.6 eV in r²SCAN (a full calculation, which looks between those k-points, may find it up to 1 eV narrower, or closed).", "The relaxed crystal is itself among the listed phases, one from the Materials Project, and the Materials Project or the COD lists a sample in its space group.", "No moments survive from a start with parallel spins."]}, "run_times": {"relaxation_and_ground_state": ["r²SCAN single point, 3 runs (2 atoms): from 2 s (11×11×11 k-mesh, light settings) to 9 s (11×11×11 k-mesh, spin-polarised, light settings) on 4 vCPUs (Intel Xeon), summing to 15 s.", "r²SCAN relaxation, 2 runs (2 atoms, 4 steps): 5 s (12×12×12 k-mesh) and 6 s (16×16×16 k-mesh) on 4 vCPUs (Intel Xeon 6975P-C).", "r²SCAN single point with band energies (2 atoms, 1,024 k-points, bands at 145 k-points): 3 s on 4 vCPUs (Intel Xeon 6975P-C).", "r²SCAN single point with density of states (2 atoms, 14×14×14 k-mesh): 3 s on 4 vCPUs (AMD EPYC 9R45).", "r²SCAN+SOC single point with density of states (2 atoms, 14×14×14 k-mesh): 4 s on 16 vCPUs (AMD EPYC).", "Together these used 3.2 vCPU-minutes."]}}